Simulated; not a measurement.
{"formula": "Sr2YAg5S6", "space_group": "C2/m", "property": "quasiparticle band gap", "method": {"name": "G₀W₀ from r²SCAN with the DFT code's correction for the incomplete basis, without phonons or spin–orbit coupling, but for the values that name the coupling", "program": "The DFT code, with the basis correction from", "known_error": "In our tests on 29 compounds of Ag, G₀W₀ from r²SCAN with the basis correction and the self-energy's diagonal alone missed 16 measured band gaps by 0.2 eV on average (by 7% in the median) and by 0.4 at worst, and was too wide in 4 and too narrow in 12. It lay from 0.27 eV below to 0.70 eV above the 13 measured optical gaps, which excitons can lower, and differed from them by 9% in the median. Spin–orbit coupling was included in those tests."}, "notes": ["For the gap with spin–orbit coupling, each band edge is moved as the coupling moves it in r²SCAN.", "Excitons absorb light below this gap: by some tens of meV in a covalent semiconductor, by up to several tenths of an eV in an oxide, and by 1 to 4 eV where molecular ions or separate groups, such as NO₂⁻ or VO₄³⁻, hold them.", "Coordinates of k are in the reciprocal axes of the conventional cell."], "caution": "Some of these results are doubtful; see the notes after them.", "values": {"band_gap_eV": 2.6, "gap_type": "direct, or nearly so", "valence_top_at": "Γ", "conduction_bottom_at": "Γ", "least_direct_gap_eV": 2.6, "numerical_error_eV": 0.25, "quasiparticle_weight_at_valence_top": 0.76, "quasiparticle_weight_at_conduction_bottom": 0.8, "gap_between_the_same_states_in_r²SCAN_eV": 1.77, "gap_between_the_same_states_with_bare_exchange_eV": 8.6, "band_gap_with_spin_orbit_eV": 2.6, "least_direct_gap_with_spin_orbit_eV": 2.6}, "structure": {"cell": {"a": 13.724, "b": 4.048, "c": 11.226, "beta": 96.6}, "sites": [["Ag", "2a", 0, 0, 0], ["Ag", "4i", 0.0122, 0, 0.2509], ["Ag", "4i", 0.3479, 0, 0.0415], ["Sr", "4i", 0.2568, 0, 0.6953], ["Y", "2d", 0, 0.5, 0.5], ["S", "4i", 0.1289, 0, 0.4504], ["S", "4i", 0.1579, 0, 0.1135], ["S", "4i", 0.3998, 0, 0.271]], "relaxed_in": "r²SCAN", "starting_structure": "a calculated one, made by putting other elements into a structure from the Materials Project or the Crystallography Open Database and relaxing it with the learned potential PET-OMat"}, "ground_state": {"method": "r²SCAN", "program": "dft", "energy_above_hull_meV_per_atom": 0, "band_gap_eV": 1.68, "magnetic_order": "none"}, "notes_on_the_results": {"notes": ["Other k-points, in another valley or along a flat band, lie so near an edge in energy that whether the gap is direct is too close to tell. Taken at face value, the valence band is 0.01 eV lower at the zone-boundary point k = (1, 0, −0.5) than at Γ.", "In r²SCAN the conduction-band bottom lies elsewhere, at the zone-boundary point k = (1, 0, −0.5). G₀W₀ puts the band there 0.17 eV above its own bottom.", "On 24 k-points, with the screening and the empty bands cut off at 100 eV, G₀W₀'s gap is an unconverged 2.32 eV between the final edge states. Extrapolating the mesh, from 10 and 24 points, changes that by +0.01 eV. The DFT code's own correction for the incomplete basis, taken from two further runs on that finer mesh, one without it and one with it and with the program's own choice of bands and screening cutoff, changes it by +0.27 eV. The numerical error is about ±0.25 eV, mostly from the basis. The basis's share of that error isn't measured for this crystal, but is taken as 40% of the correction, and at least 0.25 eV.", "The compact d levels of Ag converge very slowly with the basis in GW, so where they form a band edge, the gap rests on the DFT code's correction for that basis, and may be off by a few tenths of an eV.", "Spin–orbit coupling changes r²SCAN's gap by under 0.02 eV.", "As is usual, this G₀W₀ takes only the self-energy's diagonal, and linearises the quasiparticle equation. The weights Z are from the runs without the basis correction.", "The DFT code gives the quasiparticle levels and their correction for the basis, and our own scripts extrapolate them in k-points and interpolate them onto a denser mesh of k-points."]}, "run_times": {"this_property": ["G₀W₀@r²SCAN quasiparticle energies with their ground state (14 atoms, 10 k-points, 784 bands, 100 eV screening cutoff): 65 s on 4 vCPUs (Intel Xeon).", "G₀W₀@r²SCAN quasiparticle energies with their ground state (14 atoms, 24 k-points, 784 bands, 100 eV screening cutoff): 30 s on 16 vCPUs (Intel Xeon).", "r²SCAN single point with band energies (14 atoms, 36 k-points, bands at 8 k-points): 20 s on 4 vCPUs (Intel Xeon).", "G₀W₀@r²SCAN quasiparticle energies without the basis correction, with their ground state (14 atoms, 24 k-points, 784 bands, 100 eV screening cutoff): 4.2 min on 4 vCPUs (Intel Xeon).", "G₀W₀@r²SCAN quasiparticle energies with the basis correction, with their ground state (14 atoms, 24 k-points, 479 bands, 100 eV screening cutoff): 2.9 min on 4 vCPUs (Intel Xeon).", "r²SCAN+SOC single point with band energies (14 atoms, 36 k-points, with a search for the band edges over many further k-points): 26 s on 16 vCPUs (Intel Xeon).", "Together these used 49 vCPU-minutes."]}}